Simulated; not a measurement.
{"series": "Ions by the loss of SMe2 from Al(SMe2)X3, in the gas", "what_changes": "the ligand X", "about": "These values are gathered from the members' own records, and the series may have further members that aren't given here. A pair of members is compared in the methods that have both. The methods disagree on it if two put it in opposite orders, each by more than any stated margin, and it's otherwise too close to tell if one is within that margin. Signs are counted likewise. A percentage is null where the mean size is within the margin. Agreement between methods doesn't show that they're right.", "quantities": [{"quantity": "the threshold at 0 K of dissociative ionisation, in eV", "methods_and_checks": ["A threshold is the least energy that an electron has to bring for the parts at rest, with no barrier or resonance calculated, and a negative one means that the step gives out energy. Single points in PySCF, in a triple-zeta basis with diffuse functions (quadruple zeta for CCSD(T)), on ωB97X-D3(BJ) structures, with a shared spin–orbit shift and, unless the value is vertical, zero-point energy. A member may never have been made. Each ion has the lowest form that any start reached. Other isomers weren't searched for, and may lie lower. The check that follows covers only the members that are marked as within it. On 16 measured thresholds of dissociative ionisation (of halomethanes, three hydrides and three carbonyls), ωB97M-V is off by a mean of 0.25 eV (2.1%), which passes the limit of 3% that was set beforehand, as do its trends."], "members": [{"member": "e⁻ + AlH3(SMe2) → AlH3⁺ + Me2S + 2 e⁻ (X = H)", "ωB97M-V": 11.24, "PBE0-D3(BJ)": 11.19, "r²SCAN-D4": 11.15, "B2GP-PLYP-D3(BJ)": 11.21, "CCSD(T)": 11.34}, {"member": "e⁻ + AlMe3(SMe2) → AlMe3⁺ + Me2S + 2 e⁻ (X = Me)", "ωB97M-V": 9.6, "PBE0-D3(BJ)": 9.52, "r²SCAN-D4": 9.42, "B2GP-PLYP-D3(BJ)": 9.59, "CCSD(T)": 9.71}, {"member": "e⁻ + AlF3(SMe2) → AlF3⁺ + Me2S + 2 e⁻ (X = F)", "note": "ωB97M-V is 0.39 eV from CCSD(T) for this value, so the main value is unsure.", "ωB97M-V": 15.43, "PBE0-D3(BJ)": 15.31, "r²SCAN-D4": 15.12, "B2GP-PLYP-D3(BJ)": 15.69, "CCSD(T)": 15.82}, {"member": "e⁻ + AlCl3(SMe2) → AlCl3⁺ + Me2S + 2 e⁻ (X = Cl)", "ωB97M-V": 12.64, "PBE0-D3(BJ)": 12.53, "r²SCAN-D4": 12.42, "B2GP-PLYP-D3(BJ)": 12.69, "CCSD(T)": 12.77}, {"member": "e⁻ + AlBr3(SMe2) → AlBr3⁺ + Me2S + 2 e⁻ (X = Br)", "ωB97M-V": 11.68, "PBE0-D3(BJ)": 11.6, "r²SCAN-D4": 11.51, "B2GP-PLYP-D3(BJ)": 11.71, "CCSD(T)": 11.79}], "agreement": {"margin": 0.05, "all methods": {"on_each_member's_sign": {"agree": 5, "disagree": 0}, "on_each_pair's_order": {"agree": 10, "disagree": 0}}, "PBE0-D3(BJ) against ωB97M-V": {"on_each_member's_sign": {"agree": 5, "disagree": 0}, "on_each_pair's_order": {"agree": 10, "disagree": 0}, "mean_difference": -0.088, "mean_absolute_difference_as_percent_of_the_mean_size": 0.7, "mean_absolute_difference_in_changes_between_members_as_percent_of_their_mean_size": 1.3}, "r²SCAN-D4 against ωB97M-V": {"on_each_member's_sign": {"agree": 5, "disagree": 0}, "on_each_pair's_order": {"agree": 10, "disagree": 0}, "mean_difference": -0.194, "mean_absolute_difference_as_percent_of_the_mean_size": 1.6, "mean_absolute_difference_in_changes_between_members_as_percent_of_their_mean_size": 3.8}, "B2GP-PLYP-D3(BJ) against ωB97M-V": {"on_each_member's_sign": {"agree": 5, "disagree": 0}, "on_each_pair's_order": {"agree": 10, "disagree": 0}, "mean_difference": 0.06, "mean_absolute_difference_as_percent_of_the_mean_size": 0.6, "mean_absolute_difference_in_changes_between_members_as_percent_of_their_mean_size": 4.9}, "CCSD(T) against ωB97M-V": {"on_each_member's_sign": {"agree": 5, "disagree": 0}, "on_each_pair's_order": {"agree": 10, "disagree": 0}, "mean_difference": 0.168, "mean_absolute_difference_as_percent_of_the_mean_size": 1.4, "mean_absolute_difference_in_changes_between_members_as_percent_of_their_mean_size": 4.6}}}, {"quantity": "the threshold at 0 K of dissociative attachment, with the electron on what remains, in eV", "methods_and_checks": ["A threshold is the least energy that an electron has to bring for the parts at rest, with no barrier or resonance calculated, and a negative one means that the step gives out energy. Single points in PySCF, in a triple-zeta basis with diffuse functions (quadruple zeta for CCSD(T)), on ωB97X-D3(BJ) structures, with a shared spin–orbit shift and, unless the value is vertical, zero-point energy. A member may never have been made. Each ion has the lowest form that any start reached. Other isomers weren't searched for, and may lie lower. Thresholds of attachment aren't checked against measurements."], "members": [{"member": "e⁻ + AlH3(SMe2) → AlH3⁻ + Me2S (X = H)", "ωB97M-V": 0.62, "PBE0-D3(BJ)": 0.48, "r²SCAN-D4": 0.42, "B2GP-PLYP-D3(BJ)": 0.62, "CCSD(T)": 0.51}, {"member": "e⁻ + AlMe3(SMe2) → AlMe3⁻ + Me2S (X = Me)", "ωB97M-V": 0.9, "PBE0-D3(BJ)": 0.77, "r²SCAN-D4": 0.71, "B2GP-PLYP-D3(BJ)": 0.86, "CCSD(T)": 0.76}, {"member": "e⁻ + AlF3(SMe2) → AlF3⁻ + Me2S (X = F)", "ωB97M-V": 0.44, "PBE0-D3(BJ)": 0.28, "r²SCAN-D4": 0.29, "B2GP-PLYP-D3(BJ)": 0.38, "CCSD(T)": 0.33}, {"member": "e⁻ + AlCl3(SMe2) → AlCl3⁻ + Me2S (X = Cl)", "ωB97M-V": 0.01, "PBE0-D3(BJ)": -0.11, "r²SCAN-D4": -0.17, "B2GP-PLYP-D3(BJ)": -0.01, "CCSD(T)": -0.09}, {"member": "e⁻ + AlBr3(SMe2) → AlBr3⁻ + Me2S (X = Br)", "ωB97M-V": -0.2, "PBE0-D3(BJ)": -0.29, "r²SCAN-D4": -0.38, "B2GP-PLYP-D3(BJ)": -0.19, "CCSD(T)": -0.28}], "agreement": {"margin": 0.05, "all methods": {"on_each_member's_sign": {"agree": 4, "disagree": 0, "too_close_to_tell": 1}, "on_each_pair's_order": {"agree": 10, "disagree": 0}}, "PBE0-D3(BJ) against ωB97M-V": {"on_each_member's_sign": {"agree": 4, "disagree": 0, "too_close_to_tell": 1}, "on_each_pair's_order": {"agree": 10, "disagree": 0}, "mean_difference": -0.128, "mean_absolute_difference_as_percent_of_the_mean_size": 29.5, "mean_absolute_difference_in_changes_between_members_as_percent_of_their_mean_size": 5.7}, "r²SCAN-D4 against ωB97M-V": {"on_each_member's_sign": {"agree": 4, "disagree": 0, "too_close_to_tell": 1}, "on_each_pair's_order": {"agree": 10, "disagree": 0}, "mean_difference": -0.18, "mean_absolute_difference_as_percent_of_the_mean_size": 41.5, "mean_absolute_difference_in_changes_between_members_as_percent_of_their_mean_size": 3.9}, "B2GP-PLYP-D3(BJ) against ωB97M-V": {"on_each_member's_sign": {"agree": 4, "disagree": 0, "too_close_to_tell": 1}, "on_each_pair's_order": {"agree": 10, "disagree": 0}, "mean_difference": -0.022, "mean_absolute_difference_as_percent_of_the_mean_size": 6.0, "mean_absolute_difference_in_changes_between_members_as_percent_of_their_mean_size": 6.4}, "CCSD(T) against ωB97M-V": {"on_each_member's_sign": {"agree": 4, "disagree": 0, "too_close_to_tell": 1}, "on_each_pair's_order": {"agree": 10, "disagree": 0}, "mean_difference": -0.108, "mean_absolute_difference_as_percent_of_the_mean_size": 24.9, "mean_absolute_difference_in_changes_between_members_as_percent_of_their_mean_size": 4.6}}}]}